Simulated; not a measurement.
{"series": "Exchange of H in SbH3 with a co-reactant, in the gas", "what_changes": "the co-reactant", "about": "These values are gathered from the members' own records, and the series may have further members that aren't given here. A pair of members is compared in the methods that have both. The methods disagree on it if two put it in opposite orders, each by more than any stated margin, and it's otherwise too close to tell if one is within that margin. Signs are counted likewise. A percentage is null where the mean size is within the margin. Agreement between methods doesn't show that they're right.", "quantities": [{"quantity": "the reaction's enthalpy at 298 K, in kJ/mol", "methods_and_checks": ["Single points, in Gaussian bases, on PBE0-D3(BJ) structures, with shared vibrational and spin–orbit terms. CCSD(T) is in a triple-zeta basis, with MP2's correction to quadruple zeta. A member may never have been made. The check that follows covers only the members that are marked as within it. On 30 measured exchange enthalpies (nearly all the mean, per ligand, of replacing all of a centre's halides, methyls or hydrides with HF or water), ωB97M-V is off by a mean of 5 kJ/mol (11%), and passes the marks that were set beforehand."], "members": [{"member": "HF, which leaves F on the centre and gives H–H", "ωB97M-V": -16.8, "PBE0-D3(BJ)": -7.8, "r²SCAN-D4": -23.1, "ωB97M(2)": -15.3, "CCSD(T)": -8.5}, {"member": "NH3, which leaves NH2 on the centre and gives H–H", "ωB97M-V": 37.9, "PBE0-D3(BJ)": 41.3, "r²SCAN-D4": 35.0, "ωB97M(2)": 36.5, "CCSD(T)": 36.6}, {"member": "H2O, which leaves OH on the centre and gives H–H", "ωB97M-V": 18.3, "PBE0-D3(BJ)": 24.5, "r²SCAN-D4": 13.0, "ωB97M(2)": 17.1, "CCSD(T)": 20.4}], "agreement": {"margin": 4.0, "all methods": {"on_each_member's_sign": {"agree": 3, "disagree": 0}, "on_each_pair's_order": {"agree": 3, "disagree": 0}}, "PBE0-D3(BJ) against ωB97M-V": {"on_each_member's_sign": {"agree": 3, "disagree": 0}, "on_each_pair's_order": {"agree": 3, "disagree": 0}, "mean_difference": 6.2, "mean_absolute_difference_as_percent_of_the_mean_size": 25.5, "mean_absolute_difference_in_changes_between_members_as_percent_of_their_mean_size": 10.2}, "r²SCAN-D4 against ωB97M-V": {"on_each_member's_sign": {"agree": 3, "disagree": 0}, "on_each_pair's_order": {"agree": 3, "disagree": 0}, "mean_difference": -4.83, "mean_absolute_difference_as_percent_of_the_mean_size": 19.9, "mean_absolute_difference_in_changes_between_members_as_percent_of_their_mean_size": 6.2}, "ωB97M(2) against ωB97M-V": {"on_each_member's_sign": {"agree": 3, "disagree": 0}, "on_each_pair's_order": {"agree": 3, "disagree": 0}, "mean_difference": -0.367, "mean_absolute_difference_as_percent_of_the_mean_size": 5.6, "mean_absolute_difference_in_changes_between_members_as_percent_of_their_mean_size": 5.3}, "CCSD(T) against ωB97M-V": {"on_each_member's_sign": {"agree": 3, "disagree": 0}, "on_each_pair's_order": {"agree": 3, "disagree": 0}, "mean_difference": 3.03, "mean_absolute_difference_as_percent_of_the_mean_size": 16.0, "mean_absolute_difference_in_changes_between_members_as_percent_of_their_mean_size": 17.6}}}, {"quantity": "the saddle point's enthalpy over the separate reactants at 298 K, in kJ/mol", "methods_and_checks": ["Single points, in Gaussian bases, on PBE0-D3(BJ) structures, with shared vibrational and spin–orbit terms. CCSD(T) is in a triple-zeta basis, with MP2's correction to quadruple zeta. A member may never have been made. The check that follows covers only the members that are marked as within it. A check on 9 measured activation energies (of β-hydride elimination from alkyls of B, Al and Ga, and of the decay of SiH4, Si2H6 and GeH4) missed its marks, as only 5 gave a saddle in PBE0. With ωB97M-V added for such saddles, 9 of the same cases give one, and ωB97M-V is off by a mean of 10 kJ/mol (6.3%), and most on Si2H6, whose saddle lies under its products. Its changes between like molecules are 83% off, and too few are clear for a verdict. Any complex of the two reactants isn't calculated here. Where a Lewis acid meets a base such as NH3 or H2O, the barrier from their complex can be higher by 100 kJ/mol or more."], "members": [{"member": "HF, which leaves F on the centre and gives H–H", "ωB97M-V": 143.7, "PBE0-D3(BJ)": 137.9, "r²SCAN-D4": 125.1, "ωB97M(2)": 150.5, "CCSD(T)": 159.9}, {"member": "NH3, which leaves NH2 on the centre and gives H–H", "ωB97M-V": 186.1, "PBE0-D3(BJ)": 169.2, "r²SCAN-D4": 165.3, "ωB97M(2)": 189.9, "CCSD(T)": 191.9}, {"member": "H2O, which leaves OH on the centre and gives H–H", "ωB97M-V": 170.9, "PBE0-D3(BJ)": 160.1, "r²SCAN-D4": 150.5, "ωB97M(2)": 175.9, "CCSD(T)": 181.0}], "agreement": {"margin": 4.0, "all methods": {"on_each_member's_sign": {"agree": 3, "disagree": 0}, "on_each_pair's_order": {"agree": 3, "disagree": 0}}, "PBE0-D3(BJ) against ωB97M-V": {"on_each_member's_sign": {"agree": 3, "disagree": 0}, "on_each_pair's_order": {"agree": 3, "disagree": 0}, "mean_difference": -11.2, "mean_absolute_difference_as_percent_of_the_mean_size": 6.7, "mean_absolute_difference_in_changes_between_members_as_percent_of_their_mean_size": 26.2}, "r²SCAN-D4 against ωB97M-V": {"on_each_member's_sign": {"agree": 3, "disagree": 0}, "on_each_pair's_order": {"agree": 3, "disagree": 0}, "mean_difference": -19.9, "mean_absolute_difference_as_percent_of_the_mean_size": 11.9, "mean_absolute_difference_in_changes_between_members_as_percent_of_their_mean_size": 5.2}, "ωB97M(2) against ωB97M-V": {"on_each_member's_sign": {"agree": 3, "disagree": 0}, "on_each_pair's_order": {"agree": 3, "disagree": 0}, "mean_difference": 5.2, "mean_absolute_difference_as_percent_of_the_mean_size": 3.1, "mean_absolute_difference_in_changes_between_members_as_percent_of_their_mean_size": 7.1}, "CCSD(T) against ωB97M-V": {"on_each_member's_sign": {"agree": 3, "disagree": 0}, "on_each_pair's_order": {"agree": 3, "disagree": 0}, "mean_difference": 10.7, "mean_absolute_difference_as_percent_of_the_mean_size": 6.4, "mean_absolute_difference_in_changes_between_members_as_percent_of_their_mean_size": 24.5}}}]}